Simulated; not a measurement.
{"material": "amorphous C₆₅B₂₉N₆ at 2.743 g/cm³", "nominal_atomic_percent": {"B": 29.0, "C": 65.0, "N": 6.0}, "how_its_cells_were_made": "Learned potentials (NEPs) cooled 6 melts of about 100 atoms (starting temperature 4000 to 4500 K) at 8.9 to 39 K/ps, at the stated density. Of several coolings of each, the amorphous one of lowest energy was annealed by the learned potential PET-MAD. The amorphous ones were 6 from NEP89. VASP, in r²SCAN+rVV10 without spin, then relaxed each glass's atoms at 0 K. Springs hindered gas molecules from forming while it was hot. The density is an input. So fast a quench leaves far more dangling bonds than a real film has, and the composition may really crystallise or unmix.", "cell": "Number 5 of 6. One cell's values scatter about the glass's.", "atoms_in_the_cell": {"B": 28, "C": 63, "N": 6}, "structure": {"method": "A learned potential's quench, last relaxed in r²SCAN+rVV10 by our DFT code.", "cubic_cell_side_angstrom": 8.846, "positions_angstrom": {"B": [[2.93, 7.12, 5.59], [6.79, 4.24, 2.41], [2.17, 6.56, 8.15], [2.1, 3.53, 5.25], [5.07, 5.41, 2.31], [7.95, 3.92, 8.76], [5.75, 1.9, 3.77], [7.4, 0.21, 3.39], [0.23, 2.29, 6.95], [8.13, 6.73, 4.53], [2.2, 3.21, 2.28], [2.68, 5.65, 1.83], [6.43, 6.13, 7.58], [8.17, 2.68, 2.72], [8.8, 5.54, 6.89], [7.75, 2.14, 5.01], [0.31, 7.11, 0.75], [5.29, 0.43, 5.96], [6.36, 8.31, 8.6], [7.94, 4.45, 4.75], [0.88, 5.23, 1.23], [6.72, 6.91, 1.6], [7.06, 3.63, 6.95], [4.46, 6.97, 0.35], [0.81, 0.23, 5.51], [4.6, 4.44, 6.86], [2.24, 0.85, 4.85], [6.67, 1.74, 7.69]], "C": [[0.35, 5.09, 2.68], [4.1, 5.4, 1.16], [5.13, 5.94, 6.53], [1.89, 4.62, 2.9], [1.19, 7.81, 6.18], [0.13, 0.72, 1.31], [8.58, 1.21, 5.99], [4.45, 0.76, 7.31], [2.48, 0.24, 3.49], [2.21, 2.06, 8.74], [7.02, 7.92, 4.51], [8.1, 8.7, 2.09], [7.39, 0.65, 6.69], [4.13, 2.43, 5.48], [3.85, 7.87, 1.45], [5.07, 2.46, 1.33], [2.84, 2.3, 4.65], [1.75, 6.53, 0.85], [0.12, 7.89, 8.3], [4.81, 2.79, 2.79], [3.37, 4.21, 7.99], [5.46, 3.1, 7.55], [1.25, 7.0, 3.77], [3.3, 0.98, 2.69], [6.03, 6.85, 4.12], [7.28, 1.72, 3.6], [8.16, 4.19, 3.21], [1.11, 4.46, 7.44], [6.57, 8.4, 5.89], [5.47, 5.89, 5.02], [2.04, 7.9, 3.05], [0.32, 2.07, 1.65], [0.87, 0.14, 0.17], [2.14, 6.22, 4.65], [3.31, 2.38, 3.09], [4.1, 0.35, 1.71], [3.12, 8.83, 7.54], [2.89, 2.81, 7.65], [6.95, 7.46, 6.94], [4.27, 4.39, 0.27], [8.27, 7.24, 1.93], [2.47, 8.65, 6.09], [7.68, 8.39, 7.73], [3.56, 7.37, 7.92], [1.53, 3.21, 6.74], [5.81, 6.64, 2.76], [5.32, 4.17, 3.15], [6.75, 3.93, 0.94], [2.1, 0.69, 8.52], [0.85, 6.99, 7.31], [2.3, 5.1, 7.85], [4.42, 3.88, 5.44], [0.04, 6.51, 3.15], [5.55, 0.76, 8.48], [2.14, 4.83, 4.4], [4.96, 1.18, 0.92], [2.66, 7.26, 1.97], [5.1, 4.62, 4.5], [0.69, 4.14, 0.19], [5.44, 3.5, 0.27], [1.38, 2.83, 0.88], [4.15, 2.2, 7.03], [3.98, 6.77, 6.66]], "N": [[7.46, 4.99, 7.63], [7.37, 3.43, 5.54], [7.94, 2.63, 7.88], [6.01, 6.93, 0.2], [8.36, 5.66, 5.43], [5.12, 1.46, 4.99]]}}, "density": {"method": "It's an input.", "g_per_cm3": 2.74}, "pressure": {"method": "The static pressure at that density, in r²SCAN+rVV10 by our DFT code.", "known_error": "It was within 1.5 GPa of VASP's in 19 films. It depends on the quench, and isn't a prediction of a deposited film's stress.", "gpa": 8.3}, "thermal_conductivity": {"method": "Calculated by the harmonic theory of Allen and Feldman, in r²SCAN+rVV10 without spin, by our plane-wave PAW DFT code. That relaxed the cell's atoms again at its volume, to 0.003 eV/Å, and found its force constants by perturbation theory, at 500 eV and the k-point (¼, ¼, ¼). They were interpolated to 4×4×4 wavevectors. The long-ranged forces of the Born charges are left out in this cell, where the filled and empty levels at that k-point, which may be a defect's, lie within 0.5 eV, and the levels there are smeared by 0.05 eV. A mode's diffusivity sums its couplings to the others by the heat flux, and we gave that sum's delta function a Gaussian's standard deviation of 2.7 meV, which is four spacings of the lower half of the modes. The modes have Bose–Einstein statistics, and the structure is frozen at every temperature. Anharmonicity, the long free paths of sound waves, any electrons' heat and a film's interfaces are left out.", "known_error": "It failed its check, and can read far too low. For 17 films of silicon nitride, silicon and carbon at room temperature, it gave a median 0.7 of the measured value, and 0.4 to 1.0 for eight in ten. It told them apart no better than one constant does. Hydrogenated silicon came out at a third of the measured value, and a bulk diamond-like carbon at under a tenth. Three carbon films read 0.8 to 1.5 at room temperature, and 0.4 to 0.9 at 100 K.", "cautions": ["Some of these results are doubtful; see the notes after them."], "at_300_k_w_per_m_k": 2.0, "along_x_y_and_z_at_300_k_w_per_m_k": [1.68, 2.12, 2.18], "by_temperature_w_per_m_k": {"100 K": 0.464, "150 K": 0.883, "200 K": 1.3, "250 K": 1.68, "300 K": 2.0, "400 K": 2.46, "500 K": 2.76, "600 K": 2.96}, "notes_on_the_results": {"cautions": ["In this cell, halving or doubling the Gaussian changes the value at 300 K by 10%.", "In this cell, halving or doubling the Gaussian changes the value at 100 K by 35%."]}}, "run_times": ["r²SCAN+rVV10 relaxation, perturbation theory and Allen–Feldman sums in our DFT code (97 atoms): 238 s on 16 vCPUs (AMD EPYC)."]}